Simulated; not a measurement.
{"formula": "ZrTiIn2", "space_group": "P4/mmm", "property": "magnetic ground state among collinear orders", "method": {"name": "r²SCAN", "program": "dft", "known_error": "On metals with no moment on V to Ni or in an f shell in our tests, it told rightly whether a magnet has a net moment or is an antiferromagnet in 4 of 7, gave moments to 7 of 18 that have no magnetic order, and made weak magnets' moments several times too large. Its competing phases and elements may have used any of our builds. Put on one zero, their energies agreed within 0.13 meV per atom in nine of ten, but about one magnetic run in fifty ended in another state."}, "notes": ["The moments are spins alone, and a site's is that within a sphere whose radius is about 0.4 of its atom's shortest bond.", "r²SCAN can give a metal moments that are too large, or that the real one lacks, and can choose the wrong order."], "caution": "Some of these results are doubtful; see the notes after them.", "values": {"magnetic_order": "antiferromagnetic", "kind_of_order_is_decided_in_this_method": true, "net_moment_μB_per_formula_unit": 0.0, "site_moments_μB": {"Ti": [1.05, -1.05]}, "list_of_orders": [{"order": "the ground state's order (spins opposed in half of the Ti–Ti pairs at 4.33 Å and all at 4.38 Å)", "energy_meV_per_magnetic_atom": -71}, {"order": "spins opposed in none of the Ti–Ti pairs at 4.33 Å and all at 4.38 Å", "energy_meV_per_magnetic_atom": -38}, {"order": "spins opposed in half of the Ti–Ti pairs at 4.33 Å and none at 4.38 Å", "energy_meV_per_magnetic_atom": -27}, {"order": "spins opposed in all of the Ti–Ti pairs at 4.33 Å and all at 4.38 Å (0.7 μB on Ti)", "energy_meV_per_magnetic_atom": -9.5}, {"order": "parallel spins (0.5 μB on Ti)", "energy_meV_per_magnetic_atom": 0}]}, "structure": {"cell": {"a": 4.329, "c": 4.41}, "sites": [["Zr", "1a", 0, 0, 0], ["Ti", "1c", 0.5, 0.5, 0], ["In", "2e", 0, 0.5, 0.5]], "relaxed_in": "r²SCAN", "starting_structure": "a calculated one from the Alexandria database"}, "ground_state": {"method": "r²SCAN", "program": "dft", "energy_above_hull_meV_per_atom": 0}, "notes_on_the_results": {"notes": ["By their coarse meshes of k-points, the list's energies can be several meV off.", "Spins are opposed in half of the Ti–Ti pairs at 4.33 Å and in all at 4.41 Å. The spins form alternating (101) layers, 3.1 Å apart.", "This is the lowest state found from eight collinear starts. The list's distances and energies, per Ti, are from rougher runs with fewer k-points, on the structure relaxed from parallel spins. With the two compared states relaxed and with the full k-points, this state lies 72 meV per Ti below parallel spins. The list leaves out the state without moments, which lies at +5.9.", "In its magnetic order, a distortion strains the crystal by up to 0.2%, which is averaged out in the structure that is given."]}}